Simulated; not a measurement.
{"formula": "NbCr2", "space_group": "Fd-3m", "property": "the elastic constants, and the bulk, shear and Young's moduli", "method": {"name": "small strains, starting from the crystal as relaxed in optB86b-vdW", "program": "VASP 6.6.1", "run_in": "optB86b-vdW", "as_run": ["VASP strained the relaxed crystal, in optB86b-vdW."], "in_general": "The cell is strained slightly along each independent direction, its atoms are relaxed, and the elastic constants are read from the stresses, in the ground state's own method and magnetic order. The moduli are Hill's means for a dense polycrystal at 0 K. They say how a perfect crystal gives at first, and nothing of when it yields or breaks. Our DFT code, VASP or ABINIT gives the forces and stresses, and our own scripts fit the constants to them. Outside our DFT code they also relax the atoms, and they correct VASP's stress for its cutoff."}, "notes": ["VASP strained the relaxed crystal, in optB86b-vdW."], "structure": {"origin_choice": 2, "cell": {"a": 6.902}, "sites": [["Nb", "8a", 0.125, 0.125, 0.125], ["Cr", "16d", 0.5, 0.5, 0.5]], "relaxed_in": "optB86b-vdW", "starting_structure": "a measured one from the Crystallography Open Database"}, "values": {"bulk_modulus_in_GPa": 238, "shear_modulus_in_GPa": 60, "Young's_modulus_in_GPa": 165}, "notes_on_the_results": {"notes": ["Elastic constants in GPa (atoms relaxed under strains of about 2%): C₁₁ = 307, C₁₂ = 204, C₄₄ = 65.7.", "A polycrystal, by Hill's mean: bulk modulus 238 GPa, shear modulus 59.7 GPa, Young's modulus 165 GPa, Poisson's ratio 0.38."]}, "run_times": {"this_calculation": ["The learned potential PET-OMat, finite-difference Hessian to precondition DFT's relaxation, 2 runs (6 atoms): 10 s each on 4 vCPUs (AMD EPYC).", "VASP, optB86b-vdW relaxation in a fixed cell for the elastic constants, 2 runs (6 atoms, 14×14×14 k-mesh): 12 min (2 steps) and 14 min (3 steps) on 16 vCPUs (AMD EPYC).", "Together these used 6.8 vCPU-hours."]}}